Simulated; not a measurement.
{"formula": "CaCrO(AsO4)", "space_group": "C2/c", "property": "electric field gradients and quadrupole couplings", "method": {"name": "r²SCAN+U (U = 1 eV on Cr)", "program": "dft", "known_error": "In our tests on 74 crystals, none a known magnet or with a U, 83 quadrupole couplings lay typically 10% from the measured ones, but small ones can be far off, and in four salts with nearly degenerate d orbitals Fe's Mössbauer splittings were mostly 1.6 to 3 times too large."}, "notes": ["The gradients are for atoms at rest. Vzz is the tensor's principal value of largest size. A coupling is the size of eQVzz/h, for the isotope's tabulated quadrupole moment Q (Stone, IAEA, INDC(NDS)-0833, 2021). A site's number counts its element's sites in the structure's order.", "The gradients are those of the magnetic state, whose order, uneven filling of the orbitals or slight distortion can give a site a gradient or an asymmetry that the structure's symmetry forbids. Where it makes a site's atoms differ, the largest is given. An NQR line leaves out the hyperfine field of that order, which would split it.", "The remaining notes are on the crystal's structure and ground state.", "In our tests on oxides, the gap in r²SCAN with a U missed measured ones by 0.5 eV on average, and was about as often too wide as too narrow.", "r²SCAN+U can choose the wrong magnetic order, or give one to a crystal that really has none."], "structure": {"cell": {"a": 6.677, "b": 8.818, "c": 7.062, "beta": 113.59}, "sites": [["Ca", "4e", 0, 0.3224, 0.25], ["Cr", "4a", 0, 0, 0], ["As", "4e", 0, 0.681, 0.25], ["O", "4e", 0, 0.075, 0.25], ["O", "8f", 0.1094, 0.2115, 0.6162], ["O", "8f", 0.181, 0.4362, 0.9255]], "relaxed_in": "r²SCAN+U (U = 1 eV on Cr)", "starting_structure": "a calculated one from the Alexandria database"}, "values": {"sites": {"Ca": {"Vzz_1e21_V_per_m2": 5.53, "asymmetry": 0.75, "isotope": "43Ca", "quadrupole_coupling_size_MHz": 5.45, "highest_NQR_line_MHz": 1.1}, "Cr": {"Vzz_1e21_V_per_m2": -14.1, "asymmetry": 0.01, "isotope": "53Cr", "quadrupole_coupling_size_MHz": 51.1, "highest_NQR_line_MHz": 25.6}, "As": {"Vzz_1e21_V_per_m2": 1.86, "asymmetry": 0.43, "Vzz_axis": "at 38° to its shortest bond (to O)", "isotope": "75As", "quadrupole_coupling_size_MHz": 14.0, "highest_NQR_line_MHz": 7.2}, "O1": {"Vzz_1e21_V_per_m2": 5.19, "asymmetry": 0.24, "isotope": "17O", "quadrupole_coupling_size_MHz": 3.21, "highest_NQR_line_MHz": 0.953}, "O2": {"Vzz_1e21_V_per_m2": 12.6, "asymmetry": 0.2, "isotope": "17O", "quadrupole_coupling_size_MHz": 7.78, "highest_NQR_line_MHz": 2.31}, "O3": {"Vzz_1e21_V_per_m2": 12.8, "asymmetry": 0.19, "isotope": "17O", "quadrupole_coupling_size_MHz": 7.92, "highest_NQR_line_MHz": 2.36}}}, "ground_state": {"method": "r²SCAN+U", "program": "dft", "energy_above_hull_meV_per_atom": 45, "magnetic_order": "antiferromagnetic"}, "notes_on_the_results": {"notes": ["By Löwdin's projections, As's p orbital along the axis of Vzz holds 0.66 electrons, and the two across it 0.67 each on average. These counts move charge from anions to cations, so they compare only between sites with like neighbours, and to about 0.03 electron. In our tests an imbalance of under 0.2 electron followed the gradient poorly."]}, "run_times": {"this_property": ["r²SCAN+U single point with electric field gradients (32 atoms, 120 k-points, spin-polarised): 25 s on 16 vCPUs (AMD EPYC).", "r²SCAN+U single point (32 atoms, 120 k-points, spin-polarised): 52 s on 16 vCPUs (AMD EPYC).", "Together these used 21 vCPU-minutes."]}}